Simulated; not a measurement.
{"formula": "Ag3SbSe4", "space_group": "I-42m", "property": "orbital make-up of the electronic states", "method": {"name": "r²SCAN+rVV10, with Löwdin's projections of the states", "program": "our DFT code", "known_error": "In our tests on 61 crystals, our DFT code and VASP agreed within 0.05 eV on a centre and 1 point on a share nine times in ten, but another choice of orbitals often changes a share by 10 to 60% of itself, and typically moves a centre by 0.1 eV, or by 0.3 for an early metal's d and 0.7 for a metal's p."}, "notes": ["Our DFT code projects the states on free atoms' orbitals, made orthogonal by Löwdin's method, and our own script averages over energy, so counts and shares are approximate.", "A shell's centre is the mean energy of the middle 80% of its filled states, over all its element's atoms, and its marks are the means around their 10% and 90% points. Its count includes its share of the bonds, so a formally empty shell has one too.", "Energies are from the Fermi level, and states are counted down to −12 eV, or −17 for Sb 5s, Sb 5p and Se 4p. A shell may have gaps between its marks, so its centre is a mean and needn't be a level. Weight in a distant band can pull a mark far out, and the centre too.", "Densities of states are of both spins, and are converged to about 5%, except beside narrow peaks and in dips. Those at the Fermi level are averaged over about 0.1 eV, so beside a steep edge they take in its tail.", "The rest of the states lies in shells that aren't named, such as most elements' outer s, or in no orbital, as between the atoms. Most metals' empty p shells aren't projected on, so their neighbours' counts and shares take in part of that weight.", "These states are calculated without spin–orbit coupling, which would split Sb 5p and Se 4p.", "The remaining notes are on the crystal's structure and ground state.", "r²SCAN+rVV10 puts Cu's and Ag's filled d levels too high, so such a compound's gap is typically 0.6 to 1.1 eV too narrow, and can close."], "caution": "Some of these results are doubtful; see the notes after them.", "values": {"filled_shells": {"Ag 4d": {"electrons_per_atom": 9.8, "centre_eV": -3.54, "lower_mark_eV": -4.6, "upper_mark_eV": -1.7}, "Sb 5s": {"electrons_per_atom": 1.5, "centre_eV": -10.69, "lower_mark_eV": -14.5, "upper_mark_eV": -7.2}, "Sb 5p": {"electrons_per_atom": 2.6, "centre_eV": null, "lower_mark_eV": null, "upper_mark_eV": -2.2}, "Se 4p": {"electrons_per_atom": 4.7, "centre_eV": -3.04, "lower_mark_eV": -5.4, "upper_mark_eV": -0.6}}, "states_at_the_fermi_level_per_eV_per_atom": 0.004, "mean_states_per_eV_per_atom_in_ranges_from_the_fermi_level": {"−1.5 to 0 eV": 0.71, "−0.3 to 0 eV": 0.3, "0 to 0.3 eV": 0.002, "0 to 1.5 eV": 0.17}, "shares_at_the_fermi_level_percent": {"Se 4p": 70, "Ag 4d": 26, "Sb 5p": 1, "the rest": 3}, "states_at_the_fermi_level_per_eV_per_atom_of_its_element": {"Ag 4d": 0.003, "Sb 5s": 0.0, "Sb 5p": 0.0, "Se 4p": 0.006}}, "structure": {"cell": {"a": 6.041, "c": 11.893}, "sites": [["Ag", "2a", 0, 0, 0], ["Ag", "4d", 0, 0.5, 0.25], ["Sb", "2b", 0, 0, 0.5], ["Se", "8i", 0.2413, 0.2413, 0.3765]], "relaxed_in": "r²SCAN+rVV10", "starting_structure": "a calculated one from the Alexandria database"}, "ground_state": {"method": "r²SCAN+rVV10", "program": "our DFT code", "energy_above_hull_meV_per_atom": 52, "magnetic_order": "none"}, "notes_on_the_results": {"notes": ["Part of Sb 5p lies far down, among the s bands, which pull its lower mark down to −13.4 eV, and can pull its centre too, which comes out at −5.55 eV, so neither is given as a value.", "Averaged over about 0.1 eV, the curve that gives the ranges' means has 0.055 at its own Fermi level, so the figures at the Fermi level depend much on how the states are smeared and sampled.", "Within 1.5 eV of the Fermi level the density of states, per eV and atom and averaged over about 0.1 eV, is highest (1.01) at −1.25 eV. It stays above half of that from −1.78 to −0.23 eV. Within 1.5 eV of the Fermi level it is lowest (0.000) at the upper end of that range."]}, "run_times": {"this_property": ["Our DFT code, r²SCAN+rVV10 single point with density of states (8 atoms, 7×7×7 k-mesh, 12×12×12 k-mesh for the density of states): 33 s on 16 vCPUs (Intel Xeon)."]}}